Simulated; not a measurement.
{"what": "the Si 2p, O 1s and Mo 3d XPS lines at a defect", "defect": "Si in place of Mo", "place": "in the electrode's outer plane at interface 1", "stack": "amorphous Al₂O₃ between Mo(110) electrodes with 6.2 more O per nm²", "series": ["XPS lines: The electrode's outermost Mo site at interface 1, in a stack of amorphous Al₂O₃ between Mo(110) electrodes with 6.2 more O per nm², by what takes it"], "model": "The clean cell has 259 atoms and an area of 112 Å², with sides of 10.3 and 10.9 Å. It repeats the electrode and the oxide with no vacuum, so it's a shorted capacitor with two interfaces, whose outer planes of metal are 19.3 Å apart. The electrode is 5 atomic planes of bcc Mo(110). It has r²SCAN's lattice. The oxide has 7 O atoms beyond its formula for each interface. So thin a glass lies partly in layers along the electrodes. The learned potential PET-MAD melted the oxide and cooled it over 19 ps to its bulk's density, with springs that kept the electrode whole and the layers from mixing. r²SCAN took one of 3 such stacks, in which less space charge was frozen than in the lowest, tried 14 local disturbances on it (none of the last round lowered it by over 0.06 eV), and relaxed its atoms and period. It is one model, and a real interface has many structures. A barrier comes from a straight line through the oxide's inner potentials, extended towards the metal, though in a glass they can bend. ", "method": "XPS binding energies by ΔSCF in VASP 6.6.1, with plane waves to 420 eV and PAW potentials, in the meta-GGA r²SCAN, the meta-GGA LAK and the GGA PBEsol, each self-consistent. A binding energy is the total energy with one core electron taken from one atom, less the ground state's, with the atoms held. The valence electrons relax about the hole. The hole is spherical and has no spin, and the other core electrons are frozen, so there are no multiplets, spin–orbit splittings, satellites or widths. The structures were relaxed beforehand in our DFT code's r²SCAN. The runs have the one k-point (¼, ¼, 0), 0.2 eV of Gaussian smearing and no spin. The electron goes to the Fermi level, so the cell stays neutral. The hole's periodic images are removed by this study's own model of a Gaussian charge between grounded plates, with the oxide's calculated optical permittivity. The metal's electrons screen the hole, partly on its own atom, whose gain is counted in the bands within about 1 eV of the Fermi level. Holes are made only in the metal and within about 5.5 Å of it, since in so small a cell a further one and its images can pull the oxide's conduction band down to the Fermi level. The defect has the lowest form that a search found near its site, from starts that were built by rule or proposed by learned potentials. It's named as it was built, and its bonds show what it became. Only a few of the added and near atoms have a hole. Most near ones were picked for a bond to an added atom or for the largest change of their potential in our DFT code, so they aren't typical. The Fermi level sets its charge. Its own images are removed by that model too, with the static permittivity and a charge that is fitted to the far atoms' levels. The PAW files are Al_GW, Mo_sv, O and Si_GW. Where mixing didn't settle, a run went on by direct minimisation, and any error from FEXCP is that first try's.", "known_errors": "Against measurements, this study's HSE06 values (r²SCAN's at metals) were off on average by 0.32 eV (28.4%) in 55 shifts of atoms at interfaces or defects (with the right sign in 50 of the 51 of 0.3 eV or more), 0.33 eV (12.1%) in 16 shifts between layers (with the right sign in 16 of the 16 of 0.3 eV or more) and 0.42 eV (42% of a typical shift of 1 eV) in 38 lines counted from another element's or from a metal's Fermi level. Our marks are 25% with nine right signs in ten for each of the first two groups, and 0.5 eV for the third. By those, the first misses. Without GeO₂'s values, whose miss led us to change Ge's PAW file, the first group was 0.29 eV (26.6%) off, and the first misses. 49 more measured values have no calculated one. A measured peak's assignment to a bonding is itself often inferred, and some were measured on another shell, as Ga's and Ge's 3d. Of the shifts in the first two groups, Si's 36 were 0.20 eV (10.8%) off; O's 12 were 0.50 eV (32.1%) off. As a test of the frozen core, HSE06's shifts between gas molecules were set against all-electron ΔSCF in PySCF: Si 2p was, on average over 5 shifts, 0.26 eV (12%) too large; O 1s was, on average over 15 shifts, 0.02 eV (1%) off; Mo 3d was, in one shift, 0.33 eV (7%) too large. The oxide's binding energies include this model's interface dipole, and are probably too high: against 18 measurements, such stacks' barriers for electrons in our DFT code's HSE06 were 0.8 eV off on average (25%) with oxidised interfaces and 1.3 eV (42%) with stoichiometric ones, mostly too low. In r²SCAN, in two stacks on Ru, a 4 × 4 mesh of k-points lowered the metal's line by 0.12 to 0.13 eV, which can be most of a metal atom's shift, and six of the oxide's by up to 0.06 eV (6% of a shift of 1 eV). In four stacks, twice the area moved eight of the oxide's lines by −0.07 to +0.12 eV. It raised most those whose hole draws part of an electron into the oxide, as happens where the barrier is low. ", "conventions": "A shift is positive where the binding energy is higher, and counts from a layer's mean line in the clean stack: O 1s from that of the amorphous Al₂O₃ and Mo 3d from that of the electrode. A mean line is that of the layer's regular inner atoms, with their mean initial state and the mean screening of up to three of them. In the oxide they are those 3 to 5.5 Å from the metal, which screens them more than it would a thick film, and so unevenly that this zero is uncertain by a few tenths of an eV. A shift's initial-state part is that of the core's Kohn–Sham level in the ground state, and its final-state part is the rest, which comes from how the hole is screened. Each binding energy is calculated as a difference from the same line in a gas, and put on an absolute scale by the measured Si 2p at 107.3 eV in SiH₄ (as given in Ozaki, arXiv:1607.05544, 2016), O 1s at 539.9 eV in H₂O (as given in Huang, J. Chem. Theory Comput., 20, 7990, 2024) and Mo 3d₅/₂ at 233.9 eV in Mo(C₅H₅)₂H₂ (as given in Wiebelhaus, Inorg. Chem.). A shift uses no measured value. Bader charges are our DFT code's, in r²SCAN, without the hole. Atoms keep their numbers in the clean stack. A depth counts from the plane that divides two layers, which an interface's own atoms can lie on either side of. Added atoms follow the last. A change is an atom's binding energy with the defect, less its own in the clean stack. Places in Å count from the defect's centre, with z across the layers.", "mean_lines_of_the_clean_stack": [{"line": "Mo 3d", "layer": "electrode", "inner_atoms": 16, "of_which_a_hole_counts_in_the_mean": 1, "shift_eV": "the zero", "Mo 3d₅/₂ binding energy from the Fermi level, eV": {"r²SCAN": 228.07, "LAK": 228.12, "PBEsol": 228.13}, "standard_deviation_of_their_initial_state_shifts_in_PBEsol_eV": 0.01}, {"line": "O 1s", "layer": "amorphous Al₂O₃", "inner_atoms": 34, "of_which_a_hole_counts_in_the_mean": 3, "shift_eV": "the zero", "O 1s binding energy from the Fermi level, eV": {"r²SCAN": 531.95, "LAK": 531.96, "PBEsol": 531.96}, "standard_deviation_of_their_initial_state_shifts_in_PBEsol_eV": 0.45, "part of the line that is screening by the other layers, in the continuum model, eV": -0.55}], "the_same_atoms_in_the_clean_stack": [{"atom": "O163", "place": "2.6 Å into the amorphous Al₂O₃ from the electrode's outer plane at interface 1", "bonds_angstrom": {"Al197": 1.726, "Al201": 1.779, "Mo72": 2.377}, "bond_angles_degrees": [101, 118, 135], "bader_charge": -1.63, "O 1s shift, eV": {"r²SCAN": -1.01, "LAK": -1.03, "PBEsol": -0.93}, "parts_of_PBEsol's_shift_eV": {"initial_state": -0.29, "final_state": -0.64}, "O 1s binding energy from the Fermi level, eV": {"r²SCAN": 530.94, "LAK": 530.93, "PBEsol": 531.03}, "its_gain_of_electrons_with_the_hole_in_r²SCAN": -0.01}, {"atom": "Mo55", "place": "2.2 Å into the electrode from the electrode's outer plane at interface 1", "bonds_angstrom": {"Mo59": 2.67, "Mo56": 2.692, "Mo62": 2.705, "Mo40": 2.723, "Mo43": 2.773, "Mo51": 2.781, "Mo75": 2.82, "Mo72": 2.841, "Mo68": 3.025, "Mo79": 3.139, "Mo58": 3.152, "Mo60": 3.157, "Mo47": 3.169, "Mo36": 3.178}, "bader_charge": 0.05, "Mo 3d shift, eV": {"r²SCAN": 0.04, "LAK": 0.05, "PBEsol": 0.02}, "parts_of_PBEsol's_shift_eV": {"initial_state": 0.03, "final_state": -0.01}, "Mo 3d₅/₂ binding energy from the Fermi level, eV": {"r²SCAN": 228.11, "LAK": 228.17, "PBEsol": 228.15}}], "with_the_defect": [{"place": "0.3 Å into the electrode from the electrode's outer plane at interface 1", "new_bonds_angstrom": {"Mo55–Si260": 2.51, "Mo56–Si260": 2.89, "Mo59–Si260": 2.96, "Mo60–Si260": 2.59, "Mo68–Si260": 2.56, "Mo73–Si260": 2.68, "Mo76–Si260": 2.59, "Mo79–Si260": 2.74}, "broken_bonds_angstrom": {"Mo76–O247": 3.14}, "atoms_with_a_hole": [{"atom": "Si260", "which": "added", "place": "0.3 Å into the electrode from the electrode's outer plane at interface 1", "bonds_angstrom": {"Mo55": 2.505, "Mo68": 2.559, "Mo76": 2.589, "Mo60": 2.594, "Mo73": 2.683, "Mo79": 2.738, "Mo56": 2.886, "Mo59": 2.964}, "bader_charge": -0.35, "Si 2p binding energy from the Fermi level, eV": {"r²SCAN": 99.15, "LAK": 99.2, "PBEsol": 99.37}}, {"atom": "O163", "which": "3.1 Å from the defect's centre", "place": "2.7 Å into the amorphous Al₂O₃ from the electrode's outer plane at interface 1", "bonds_angstrom": {"Al197": 1.695, "Al201": 1.722}, "bond_angles_degrees": [142], "bader_charge": -1.68, "O 1s shift, eV": {"r²SCAN": -1.7, "LAK": -1.68, "PBEsol": -1.62}, "parts_of_PBEsol's_shift_eV": {"initial_state": -1.37, "final_state": -0.25}, "O 1s binding energy from the Fermi level, eV": {"r²SCAN": 530.25, "LAK": 530.28, "PBEsol": 530.34}, "its_gain_of_electrons_with_the_hole_in_r²SCAN": -0.01, "change_eV": {"r²SCAN": -0.69, "LAK": -0.65, "PBEsol": -0.69}, "parts_of_PBEsol's_change_eV": {"initial_state": -1.08, "final_state": 0.39}}, {"atom": "Mo55", "which": "bonded to the added Si", "place": "2.3 Å into the electrode from the electrode's outer plane at interface 1", "bonds_angstrom": {"Si260": 2.505, "Mo43": 2.678, "Mo62": 2.689, "Mo40": 2.719, "Mo59": 2.722, "Mo56": 2.74, "Mo51": 2.748, "Mo75": 2.76, "Mo58": 3.087, "Mo36": 3.108, "Mo68": 3.111, "Mo79": 3.141, "Mo47": 3.143}, "bader_charge": 0.01, "Mo 3d shift, eV": {"r²SCAN": -0.14, "LAK": -0.12, "PBEsol": -0.16}, "parts_of_PBEsol's_shift_eV": {"initial_state": -0.18, "final_state": 0.02}, "Mo 3d₅/₂ binding energy from the Fermi level, eV": {"r²SCAN": 227.93, "LAK": 228.0, "PBEsol": 227.97}, "change_eV": {"r²SCAN": -0.18, "LAK": -0.17, "PBEsol": -0.18}, "parts_of_PBEsol's_change_eV": {"initial_state": -0.21, "final_state": 0.03}}], "near_atoms_angstrom": {"Si260": [0.0, 0.0, 0.0], "Mo55": [1.19, 0.92, -2.0], "Mo68": [-0.27, 2.54, 0.22], "Mo76": [0.2, -2.57, 0.26], "Mo60": [-1.3, -1.21, -1.89], "Mo73": [-2.64, 0.39, 0.3], "Mo79": [2.63, -0.71, 0.26], "O216": [-2.03, -1.01, 1.7], "Mo56": [-1.48, 1.52, -1.95], "Mo59": [1.35, -1.8, -1.93], "O163": [0.57, 0.09, 3.03], "Mo75": [2.41, 2.03, 0.21], "O165": [1.71, -2.1, 1.66], "Mo77": [-2.39, -2.43, 0.35], "O215": [-0.29, 2.83, 2.34], "O250": [3.4, 0.87, 1.66], "Al201": [1.44, -1.37, 3.36]}, "PBEsol's initial-state changes of the near atoms' lines, with no hole, eV": {"Mo55 3d": -0.21, "Mo68 3d": -0.01, "Mo76 3d": -0.26, "Mo60 3d": -0.18, "Mo73 3d": 0.02, "Mo79 3d": 0.26, "O216 1s": -0.77, "Mo56 3d": 0.04, "Mo59 3d": -0.01, "O163 1s": -1.08, "Mo75 3d": 0.03, "O165 1s": -0.03, "Mo77 3d": -0.04, "O215 1s": -0.25, "O250 1s": 0.05, "Al201 2p": -0.32}}], "agreement_of_the_functionals_on_the_changes": {"margin": 0.1, "all methods": {"on_each_atom's_sign": {"agree": 2, "disagree": 0}, "on_each_pair's_order": {"agree": 1, "disagree": 0}}, "LAK against r²SCAN": {"on_each_atom's_sign": {"agree": 2, "disagree": 0}, "on_each_pair's_order": {"agree": 1, "disagree": 0}, "mean_difference": 0.025, "mean_absolute_difference_as_percent_of_the_mean_size": 5.7, "mean_absolute_difference_in_changes_between_atoms_as_percent_of_their_mean_size": 5.9}, "PBEsol against r²SCAN": {"on_each_atom's_sign": {"agree": 2, "disagree": 0}, "on_each_pair's_order": {"agree": 1, "disagree": 0}, "mean_difference": 0.0, "mean_absolute_difference_as_percent_of_the_mean_size": 0.0, "mean_absolute_difference_in_changes_between_atoms_as_percent_of_their_mean_size": 0.0}}, "median minutes for one hole on 32 CPUs, with each functional starting from the last one's orbitals": {"PBEsol": 8.7, "r²SCAN": 5.5, "LAK": 5.1}, "run_times": ["single points of the ground state in VASP, in PBEsol, then r²SCAN, then LAK, 2 runs (259 atoms): 843 to 910 s each on 32 vCPUs (AMD EPYC).", "single points with a core hole in VASP, in PBEsol, then r²SCAN, then LAK, 9 runs (259 atoms): 802 to 1,702 s each on 32 vCPUs (AMD EPYC, Intel Xeon)."]}